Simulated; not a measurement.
{"formula": "K2PtS2", "space_group": "Immm", "property": "refractive index and optical absorption", "method": {"name": "r²SCAN by independent particles, moved to HSE06's gap, without excitons, local fields, phonons or spin–orbit coupling", "program": "our DFT code", "known_error": "In our tests on 54 crystals with direct gaps over 1.2 eV, it missed the refractive index measured below the gap by 3% on average, while Abbe numbers were about a quarter too high, and absorption near the edge was often only half the measured."}, "notes": ["If p, d or f levels of Pt form a band edge, spin–orbit coupling mixes them, which can brighten a weak or forbidden transition, though not one that parity forbids, and can shrink the spread between polarisations.", "The onsets share the error of HSE06's gap. In our tests on nine compounds of Pd, Pt or Ir without moments, none an oxide, fluoride or chloride, HSE06 missed the measured gap by 0.3 eV on average, either way.", "Coordinates of k are in the reciprocal axes of the conventional cell.", "The remaining notes are on the crystal's structure and ground state.", "The gap in r²SCAN is typically 20 to 30% too narrow, by our tests."], "caution": "Some of these results are doubtful; see the notes after them.", "values": {"refractive_index_at_long_wavelengths": 2.25, "electronic_permittivity": 5.05, "refractive_index_at_589_nm": 2.38, "refractive_index_at_589_nm_by_polarisation": {"along a": 2.73, "along b": 2.35, "along c": 2.0}, "birefringence_at_long_wavelengths": 0.588, "birefringence_at_589_nm": 0.73, "abbe_number": null, "onset_of_direct_absorption_at_1_per_μm_eV": 3.26, "onset_above_band_gap_eV": 0.89, "onset_of_direct_absorption_at_10_per_μm_eV": 3.65, "direct_absorption_at_589_nm_per_μm": 0, "efficiency_of_an_ideal_solar_cell_0.5_μm_thick_by_direct_absorption_percent": 2.2}, "structure": {"cell": {"a": 3.617, "b": 7.106, "c": 9.402}, "sites": [["K", "4i", 0, 0, 0.3069], ["Pt", "2b", 0, 0.5, 0.5], ["S", "4g", 0, 0.2163, 0]], "relaxed_in": "r²SCAN", "starting_structure": "a measured one from the Crystallography Open Database"}, "ground_state": {"method": "r²SCAN", "program": "our DFT code", "energy_above_hull_meV_per_atom": 0, "magnetic_order": "none"}, "notes_on_the_results": {"notes": ["Every transition is moved up by 0.91 eV, which makes the least direct gap 3.05 eV, as in HSE06. The band gap in HSE06 is 2.38 eV, and without phonons nothing is absorbed between the two.", "The transition across r²SCAN's least direct gap, at a point near k = (0.2, 0.46, 0.06), is forbidden or nearly so: its Kane energy 2|p|²/m is under 0.01 eV. The first transition at that point whose mean Kane energy is 1 eV or more lies 1.35 eV higher.", "Some polarisation reaches 1 per μm at 3.08 eV, and at 3.30 eV all of them do, a spread of 0.22 eV. By axis, it is first reached at 3.26 eV along a, 3.08 eV along b and 3.30 eV along c. In between, the strongest absorption falls back to 0.97 per μm, at 3.20 eV.", "Up to 10 eV, the mean ε₂, smoothed, has peaks of 8.9 at 4.4 eV and 6.8 at 6.7 eV.", "The mean index rises by 0.1165 from 656 to 486 nm, for an Abbe number of 11.8, which doesn't count, since with phonons the crystal would absorb some of that light across its indirect gap.", "Sunlight (AM1.5G) offers 7.8 mA/cm² above the band gap of 2.38 eV, of which a film 500 nm thick on a mirror, with no reflection at its front, absorbs 1.2 by direct transitions. With only the radiative loss of a perfect absorber with that gap, a film's efficiency would be 2.2%. With so indirect a gap a real film also absorbs with a phonon's help, as silicon does, and could be far more efficient.", "Spin–orbit coupling, which is left out, narrows the least direct gap by 0.08 eV, and may move the onsets by as much.", "The remaining notes are on the crystal's structure and ground state.", "An estimate puts this formula's other structure higher. It rests on a stored DFT result in VASP's r²SCAN+D3, shifted by a fit to the scale of our DFT code's r²SCAN. Only the shift depends on a structure that a learned potential relaxed."]}, "run_times": {"this_property": ["Our DFT code, HSE06 single point with band energies (5 atoms, 135 k-points, bands at 10 k-points): 13 s on 16 vCPUs (AMD EPYC).", "Our DFT code, r²SCAN single point with independent-particle optics, 2 runs (5 atoms, 135 k-points): 4 s (1 k-point for the optics, 15 empty bands) and 36 s (28 empty bands) on 4 vCPUs (AMD EPYC).", "Together these used 6.1 vCPU-minutes."]}}